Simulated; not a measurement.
{"film": "RhSi", "face": "MnP-type RhSi(011)", "precursor": "RhCl3", "co_reactants": ["SiH4"], "about": "A calculated cycle of thermal atomic layer deposition (ALD), in growth on one face of the film itself, so it says nothing of nucleation on another material. Its values are calculated, and use a measurement only where they say so. The precursor and the process may never have been tried, and volatility wasn't calculated. * marks an adsorbed species, (g) a gas and (s) a solid. Formulas show which atoms are joined, and no multiple bonds.", "caveat": "In rev-vdW-DF2's tests of this slab with Cl, CO and an adatom, a finer k-mesh than the energies' moved an energy of adsorption by up to 0.02 eV (1.2%), and more held layers by 0.05 eV (3.8%), where the percentages are of those energies' mean size. The film is taken to be this form of the crystal, though it may grow in another, or be amorphous.", "series": ["Thermal ALD on MnP-type RhSi(011) with SiH4, in which the metal's precursor changes", "Thermal ALD on MnP-type RhSi(011) from RhCl3, in which the co-reactant changes", "Thermal ALD from RhCl3 and SiH4, in which the film or its face changes"], "conditions": "RhCl3 at 10 Pa for 2 s, then SiH4 at 100 Pa for 10 s, each followed by 5 s in vacuum. Single RhCl3 units are in equilibrium with larger molecules, which are taken to land as such units with no barrier.", "method": {"slab": "The slab was cut from the crystal at rev-vdW-DF2's lattice (a = 5.570, b = 3.107, c = 6.393 Å), and is 7.0 Å thick, with its lowest 50% of atoms held and Si outermost. In rev-vdW-DF2 it had the lowest surface energy of 38 endings of 9 low-index faces that aren't polar, each in its smallest cell, at chemical potentials midway between those of the film's equilibria with its two neighbouring solids.", "dft": "Plane-wave PAW DFT in our DFT code. Each adsorbed fragment and each step was calculated alone on a slab about 11 to 14 Å wide. Learned potentials proposed poses and paths, and rev-vdW-DF2 gave the structures and the adsorbates' harmonic vibrations. r²SCAN+rVV10, optB88-vdW and RPBE are single points on those. optB88-vdW is close kin to rev-vdW-DF2, so their agreement shows little. RPBE has no dispersion, and can leave a molecule unbound on those structures, which acts as a false barrier to its landing, so its kinetics means little for bulky precursors.", "network": "The steps were listed by rule: the loss of each ligand, the scissions of small fragments, chosen transfers of H and of ligands, and the ways to volatile products. A step outside that list may be faster. A metal complex or silane that any of our cycles doses is taken only in the pose in which it lands, even where a step makes it on the face. Some have a form that is lower by 0.2 to about 2 eV, so such a step can be far too slow.", "rates": "Harmonic transition-state theory, on the adsorbates' own modes less a saddle's lowest, with those under 50 cm⁻¹ raised to that, and ideal gases with their full entropy. There's no tunnelling, and equivalent paths count once. Diffusion and a molecule's landing in its adsorbed state are assumed to have no barrier. An atom joins or leaves a solid, with no barrier, as a bare adatom. On a flat face a lone one usually lies well above the solid, so the last ligand may leave more easily at a real step or island. A metal atom can also do so with one of the face's O, as at a kink, and in a further run with one halogen. Either can give etching, which may or may not be real. Where DFT's layers of a compound film's own elements, or of Al or Zn, gather into islands, atoms also pass straight between those and the solids, which can speed etching as well as growth, though a step's values are a lone adatom's. Other atoms first have to leave theirs.", "simulation": "Our own mean-field rate equations, with 15 sites a nm² and nothing fitted to measurements, ran from the clean face for up to 100 cycles. Residues can go on building up for thousands, so even a growth that isn't marked as still changing may later fall, or stop. By-products never return, one with a metal, Si or B but no C or H leaves no faster than its vapour pressure in that functional allows (where it isn't also a reactant, and the calculated solids and 100 Pa of O2 can make it up; RPBE's is often many powers of ten above the others', and can give false etching), and the face keeps its structure. In a cycle, residues stay on top and block the face, and a solid that their chemical potentials favour is only noted. The precursor was also run by itself, on the steps that all its cycles on this face share, and once more with its metal's carbides, nitrides, oxides and phosphides free to grow and one atomic layer of the film within reach. Any carbon of its own can also become graphite, with no barrier, in a third such run, and in no other. In those three its own O, and its N except on a nitride, are crowded as its other fragments are. No other solid has a surface of its own, so the model can miss the growth of an oxide that ends a real window. The cycles ended sooner only where they repeated exactly, or were very slow to integrate. Any others are marked as still changing if their deposit varied by over 5% plus 0.005 atoms a nm² in the last 30, unless they swing. A swing's mean can depend on the time steps. The metal and each calculated compound of the film's two elements can grow, with no barrier to nucleation or to mixing, though a bare metal atom reaches a compound only through its pure solid, and one atomic layer of the earlier film can react in each cycle, or in the whole of a reactant's run by itself. Many windows rest on that depth. Si or B that nothing takes up stays adsorbed, so its dose limits itself by assumption. Bare foreign adatoms that are under 1e-20 a site name no solid, unless the face also holds islands of them, or bare carbon chains.", "crowding": "A fragment's binding weakens as in DFT's layers of it, or of one with the same two or more atoms other than H, and steeply beyond the densest, which a small cell can make too sharp for a large ligand. Any other, and NH3, is raised by the layer's spreading pressure times its van der Waals footprint, and if it's volatile by at most its binding. Any attraction in DFT's layers is left out, unless single atoms gather into islands. A gas with a calculated vapour pressure counts as volatile above 1e-4 Pa, a sharp switch that can itself start or stop the growth. Only this cycle's own layers lend their curves, so another cycle on this face may crowd the same fragment differently. A molecule that may lie on top of the layer takes almost no room, so one that evaporates slowly can pile up past a layer. A metal complex's saddle is raised as its reactants are, and any other by the mean of its two sides. There are no hydrogen bonds between unlike species, so NH3 and H2O are hindered too much. In 5678 of our rev-vdW-DF2 calculations of a fragment or a saddle in a layer of another, made after this rule was chosen, the mean rise was 0.52 eV, and 0.80 eV by this rule, whose mean error was 0.50 eV (77% of the rises' mean size). 40% of those layers were of O, CO, Cl or F, and 75% on pure metals. A full layer can jam, since a step's products need their whole size in it, which can give a false lack of growth. Growth can be very sensitive to those sizes: making one residue 7% smaller cut one cycle's a hundredfold, and giving fragments that differ only in H their own sizes, in place of one, moved some onsets by over 200 K, in several functionals alike. The model also assumes that H crowds only H, that bare metal atoms crowd only each other, that a co-reactant's own O, N, halogen, Si, B, Al or Zn species crowd only each other (but for O beside a halide or oxide precursor), and that all the rest crowd each other. In DFT's layers those groups do crowd each other. The assumption stands in for a real layer's defects and for reactions on top of it, so the groups' amounts can add up to more than a real face holds. One further run has a single group."}, "checks_against_measurements": ["This model missed our pass mark against published processes (70% of each outcome right, and temperatures within 50 K, better than guessing their median and 75% in order). So did an earlier version, whose cases guided its changes. It ran at its own doses, on flat faces, and is fitted to no case, but wasn't built blind to any. Growth counted, self-limited or not, at any temperature that the paper tried, unless one foreign solid stayed favoured. The figures are rev-vdW-DF2's. Its new cases are too few for a pass. Of 6 processes that grew the metal, it grew it in 3, but all of those are just old cases with one more dose. In 6 that grew an oxide or a nitride, it grew no metal, but nothing else either. For 7 precursors, its temperatures of decomposition were a mean 219 K from the published ones (42% of the absolute temperature; +162 K with its sign), or 120 K (23%; +40 K) if their carbon can become graphite, against 85 K for guessing their median. Many of the published ones are only upper bounds, and one is disputed. On the old cases, which are no test of the changes, it grew the metal in 19 of the 24 that did (RPBE in 4, and rev-vdW-DF2 in 2 if every adsorbate crowds every other), and wrongly in 3 of the 11 that didn't. It was off by 78 K (16%; +58 K) in 18 lowest reported temperatures of growth, against 47 K for guessing, and by 267 K (50%; +255 K) in 8 of decomposition, or 126 K (24%; +37 K) with graphite, against 86 K. Temperatures outside 50 to 650 °C count as those ends, and without graphite 9 of the 15 precursors didn't decompose below 650 °C. Most of the processes that grew the metal burn the ligands of Ru, Rh or Ir, and none confirms the model's growth from a chloride, or of a silicide or an aluminide.", "Against the tabulated enthalpies of 26 whole reactions of 12 precursors (halides, carbonyls and RuO₄), for each molecule of precursor, the mean absolute error was 1.57 eV (47% of the mean size) in rev-vdW-DF2, 1.59 (47%) in r²SCAN+rVV10, 1.94 (57%) in optB88-vdW and 1.76 (52%) in RPBE. Every one was too far uphill in every method, so the methods' spread doesn't show this error. VASP repeated three of them in all but RPBE, and was a further 0.05 to 0.36 eV uphill (2% to 13% of the error). In rev-vdW-DF2, 93 differences between them of over 0.3 eV (5.1 on average) were 15% off, and 95% had the right sign. So rev-vdW-DF2 missed our pass mark (0.5 eV and 15%). For 3 that burn two precursors' ligands, the mean absolute error was 5.53 eV (8.9% of the mean size) in rev-vdW-DF2, 4.46 (7.1%) in r²SCAN+rVV10, 5.67 (9.1%) in optB88-vdW and 4.88 (7.8%) in RPBE. So rev-vdW-DF2 missed our pass mark (the same).", "Against 15 barriers of small molecules on Ru, Rh, Ir and NiAl, derived from measurements (three are those of functionals that match molecular beams, one of them RPBE), the mean absolute error was 0.41 eV (46% of the mean size) in rev-vdW-DF2, 0.50 (55%) in r²SCAN+rVV10, 0.35 (39%) in optB88-vdW and 0.16 (18%) in RPBE. On average rev-vdW-DF2 put the 7 from the gas 0.56 eV (77%) too low, the 5 splittings on the surface 0.29 eV (31%) too low and the 3 recombinations 0.28 eV (22%) too high. In rev-vdW-DF2, 29 differences between them of over 0.2 eV (0.87 on average) were 58% off, and 86% had the right sign. So rev-vdW-DF2 missed our pass mark (0.2 eV and 25%, with differences under 50% off and 85% right in sign). RPBE met it. Trends between faces are barely tested. No measured case had a halogen, a precursor or a large ligand, or was on Mo or a silicide.", "Against 9 binding energies of H, O and small molecules on Ru, Rh and Ir, derived from measurements, the mean absolute error was 0.33 eV (29% of the mean size) in rev-vdW-DF2, 0.49 (43%) in r²SCAN+rVV10, 0.33 (29%) in optB88-vdW and 0.29 (25%) in RPBE. In rev-vdW-DF2, all of them were too strong. RPBE's error is mostly that of NH₃ and two alkanes, which it binds too weakly or not at all. In rev-vdW-DF2, 7 differences between them of over 0.2 eV (0.61 on average) were 25% off, and 100% had the right sign. So rev-vdW-DF2 missed our pass mark (0.2 eV and 25%, with differences under 50% off and 85% right in sign). Trends between faces are barely tested. No measured case had a halogen, a precursor or a large ligand, or was on Mo or a compound."], "this_network": {"fragments": 24, "steps": {"with a saddle": 27, "with no saddle on their lowest proposed path": 3, "with an estimated top": 2, "dropped, since a fragment of theirs falls apart by itself": 1}, "layers": 7}, "how_steps_are_given": "Each functional's list is the reaction energy and the barrier (electronic, in eV), and log10 of the rate constant per second at 200, 300 and 400 °C. All are for the bare face, and count from reactants that lie apart, so crowding changes them. A rate is the constant times each reactant's coverage, and a landing's is for one site at its dose's pressure. The bonds and the prefactor are rev-vdW-DF2's, and the prefactor goes with the electronic barrier at 300 °C. The lists of fastest steps rank only scissions, chosen transfers and desorption, and not additions or most other reverse steps, which may be faster.", "cycle": {"simulation": "rev-vdW-DF2's at 150 °C", "outcome": "self-limited growth; a dose converts or removes nearly all of the main solid within reach, so the amounts may depend on that assumed depth", "its last cycle's balance for each Rh atom, to two figures, without traces but with side reactions, which an endless supply of gas can make huge": "0.5 [RhCl3]2(g) + 2.1 SiH4(g) → 0.2 Rh3Si4(s) + 0.4 RhSi(s) + 0.2 SiCl4(g) + 0.43 SiHCl3(g) + 0.29 SiCl2(g) + 0.15 Cl2(g) + 4 H2(g)", "doubt": "For its gases to leave at 150 °C, the model's crowding has to weaken their binding: SiCl2's by at least 1.1 eV. On a real face they may stay, or react in another way.", "route": "One closed route along that cycle's net flows, for one unit of Rh3Si4. Others run beside it, so its net reaction needn't be the balance.", "net": {"reaction": "3/2 [RhCl3]2(g) + 7 SiH4(g) → Rh3Si4(s) + 3 SiHCl3(g) + 25/2 H2(g)", "electronic energy, and free energy at 200, 300 and 400 °C with each gas at 1 bar, in eV": {"rev-vdW-DF2": [-18.0, -21.43, -22.07, -22.73], "r²SCAN+rVV10": [-18.38, -21.82, -22.45, -23.12], "optB88-vdW": [-17.0, -20.43, -21.07, -21.74], "RPBE": [-16.03, -19.47, -20.1, -20.77]}, "agreement": "The functionals agree on the sign at 300 °C, where they differ by up to 2.35 eV, or 11% of its mean size.", "by_other_methods": {"about": "Enthalpy at 298 K, partly from measurement. The gases and the solid's free atoms are in each method, in Gaussians, with rev-vdW-DF2's vibrations. The atoms condense by their elements' measured enthalpies of sublimation (CRC Handbook, 2000), and a compound forms from its elements in rev-vdW-DF2. It has no spin–orbit coupling, whose lowering of a heavy atom would put deposition further downhill. No rate or simulation uses it. Against the tabulated enthalpies of 12 reductions of gaseous halides and oxides by H₂, the mean absolute error was 0.46 eV (20% of the mean size) in ωB97M-V, 0.55 (23%) in ωB97M(2) and 0.35 (15%) in CCSD(T). So ωB97M-V missed our pass mark (0.5 eV and 15%). On the 26 reactions by which the slabs' methods were checked, the mean absolute error was 0.72 eV (21% of the mean size) in ωB97M-V, 0.85 (25%) in ωB97M(2) and 0.32 (9.4%) in CCSD(T). On the 3 that burn ligands, the mean absolute error was 1.68 eV (2.7% of the mean size) in ωB97M-V, 1.68 (2.7%) in ωB97M(2) and 0.32 (2.1%) in CCSD(T) (on the 1 that gave a value). No scored case had Rh or Ir.", "enthalpy_at_25_°C_eV": {"CCSD(T)": -20.72, "ωB97M-V": -20.57, "ωB97M(2)": -19.59}}}, "doses": [{"dose": "RhCl3", "sum": "9/11 Rh3Si4(s) + 3/2 [RhCl3]2(g) → 12/11 Rh5Si3(s) + 9 Cl*", "steps": [{"step": "[RhCl3]2(g) → 2 RhCl3*", "times": "3/2", "rev-vdW-DF2": [-7.67, 0.0, 3.6, 3.5, 3.3], "r²SCAN+rVV10": [-7.98, 0.0, 3.6, 3.5, 3.4], "optB88-vdW": [-7.77, 0.0, 3.6, 3.5, 3.3], "RPBE": [-5.51, 0.0, 2.7, 0.6, -0.9]}, {"step": "RhCl3* → RhCl2* + Cl*, with no saddle by assumption", "times": "3", "note": "Many starts of RhCl3* fell apart as they relaxed on the learned potential PET-MAD, so the simulation lets it split and rejoin with no saddle, beside any path that has one. DFT didn't test that.", "reaction_energy_eV": {"rev-vdW-DF2": -0.86, "r²SCAN+rVV10": -0.88, "optB88-vdW": -0.82, "RPBE": -0.81}}, {"step": "RhCl2* → RhCl* + Cl*", "times": "3", "note": "Its lowest proposed path had no saddle. Any further barrier is the height of a pose on that path over the lowest one.", "rev-vdW-DF2": [-0.42, 0.0, 13.0, 13.1, 13.1], "r²SCAN+rVV10": [-0.45, 0.0, 13.0, 13.1, 13.1], "optB88-vdW": [-0.46, 0.0, 13.0, 13.1, 13.1], "RPBE": [-0.67, 0.0, 13.0, 13.1, 13.1], "log10_prefactor": 13.1}, {"step": "RhCl* → Rh* + Cl*", "times": "3", "rev-vdW-DF2": [0.05, 0.26, 9.7, 10.2, 10.5], "r²SCAN+rVV10": [0.08, 0.34, 8.9, 9.5, 10.0], "optB88-vdW": [0.02, 0.26, 9.7, 10.2, 10.5], "RPBE": [-0.12, 0.24, 10.0, 10.4, 10.7], "bonds_at_the_saddle": "Rh–Cl 2.38 Å", "log10_prefactor": 12.5}, {"step": "Rh* → Rh(s)", "times": "3", "reaction_energy_eV": {"rev-vdW-DF2": -0.7, "r²SCAN+rVV10": -0.77, "optB88-vdW": -0.65, "RPBE": -0.54}}, {"step": "Rh3Si4(s) → 3 RhSi(s) + Si*", "times": "20/11", "reaction_energy_eV": {"rev-vdW-DF2": -0.31, "r²SCAN+rVV10": -0.2, "optB88-vdW": -0.33, "RPBE": -0.3}}, {"step": "5/2 RhSi(s) → 1/2 Rh5Si3(s) + Si*", "times": "24/11", "reaction_energy_eV": {"rev-vdW-DF2": 0.69, "r²SCAN+rVV10": 0.85, "optB88-vdW": 0.67, "RPBE": 0.67}}, {"step": "3/4 Rh(s) + Si* → 1/4 Rh3Si4(s)", "times": "4", "reaction_energy_eV": {"rev-vdW-DF2": -0.84, "r²SCAN+rVV10": -1.01, "optB88-vdW": -0.78, "RPBE": -0.84}}]}, {"dose": "SiH4", "sum": "12/11 Rh5Si3(s) + 7 SiH4(g) + 9 Cl* → 20/11 Rh3Si4(s) + 3 SiHCl3(g) + 25/2 H2(g)", "steps": [{"step": "SiH4(g) → SiH4*", "times": "7", "rev-vdW-DF2": [-0.42, 0.0, 5.2, 5.1, 5.1], "r²SCAN+rVV10": [-0.51, 0.0, 5.2, 5.1, 5.1], "optB88-vdW": [-0.37, 0.0, 5.2, 5.1, 5.1], "RPBE": [0.14, 0.14, 1.1, 1.6, 1.9]}, {"step": "SiH4* → SiH3* + H*", "times": "7", "rev-vdW-DF2": [-1.01, 0.09, 12.1, 12.3, 12.4], "r²SCAN+rVV10": [-1.13, 0.12, 11.8, 12.0, 12.2], "optB88-vdW": [-0.97, 0.05, 12.5, 12.6, 12.7], "RPBE": [-0.95, 0.05, 12.5, 12.6, 12.7], "bonds_at_the_saddle": "Si–H 1.60 Å", "log10_prefactor": 13.1}, {"step": "SiH3* → SiH2* + H*", "times": "7", "rev-vdW-DF2": [-0.09, 0.2, 11.1, 11.4, 11.6], "r²SCAN+rVV10": [-0.11, 0.19, 11.1, 11.4, 11.7], "optB88-vdW": [-0.14, 0.19, 11.1, 11.4, 11.7], "RPBE": [-0.1, 0.2, 11.0, 11.4, 11.6], "bonds_at_the_saddle": "Si–H 1.99 Å", "log10_prefactor": 13.1}, {"step": "SiH2* + Cl* → SiH2Cl*", "times": "7", "rev-vdW-DF2": [0.14, 0.24, 9.7, 10.1, 10.5], "r²SCAN+rVV10": [0.15, 0.27, 9.4, 9.9, 10.3], "optB88-vdW": [0.2, 0.27, 9.4, 9.9, 10.2], "RPBE": [0.21, 0.32, 8.8, 9.4, 9.8], "bonds_at_the_saddle": "Si–Cl 2.59 Å", "log10_prefactor": 12.2}, {"step": "SiH2Cl* → SiHCl* + H*", "times": "7", "rev-vdW-DF2": [-0.07, 0.4, 9.8, 10.4, 10.9], "r²SCAN+rVV10": [-0.1, 0.44, 9.3, 10.0, 10.6], "optB88-vdW": [-0.13, 0.41, 9.6, 10.3, 10.8], "RPBE": [-0.14, 0.37, 10.1, 10.7, 11.2], "bonds_at_the_saddle": "Si–H 2.38 Å", "log10_prefactor": 13.9}, {"step": "2 H* → H2*", "times": "25/2", "note": "Its top is the highest of several saddles.", "rev-vdW-DF2": [0.52, 0.73, 6.4, 7.7, 8.5], "r²SCAN+rVV10": [0.69, 0.84, 5.3, 6.7, 7.7], "optB88-vdW": [0.55, 0.88, 4.9, 6.4, 7.5], "RPBE": [0.46, 0.84, 5.3, 6.7, 7.7], "bonds_at_the_saddle": "H–H 1.30 Å", "log10_prefactor": 14.1}, {"step": "H2* → H2(g)", "times": "25/2", "rev-vdW-DF2": [0.05, 0.05, 11.7, 11.7, 11.6], "r²SCAN+rVV10": [0.05, 0.05, 11.7, 11.7, 11.6], "optB88-vdW": [0.07, 0.07, 11.6, 11.5, 11.5], "RPBE": [-0.01, 0.0, 12.4, 12.3, 12.1], "log10_prefactor": 12.2}, {"step": "SiHCl* + Cl* → SiHCl2*", "times": "7", "rev-vdW-DF2": [0.26, 0.31, 9.1, 9.7, 10.1], "r²SCAN+rVV10": [0.27, 0.32, 9.0, 9.6, 10.0], "optB88-vdW": [0.31, 0.34, 8.8, 9.4, 9.9], "RPBE": [0.35, 0.41, 8.0, 8.8, 9.3], "bonds_at_the_saddle": "Cl–Si 2.40 Å", "log10_prefactor": 12.4}, {"step": "SiHCl2* → SiCl2* + H*", "times": "7", "rev-vdW-DF2": [-0.15, 0.34, 10.1, 10.7, 11.1], "r²SCAN+rVV10": [-0.17, 0.39, 9.7, 10.3, 10.8], "optB88-vdW": [-0.2, 0.36, 10.0, 10.6, 11.0], "RPBE": [-0.19, 0.33, 10.3, 10.9, 11.3], "bonds_at_the_saddle": "Si–H 2.40 Å", "log10_prefactor": 13.7}, {"step": "SiCl2* → SiCl* + Cl*", "times": "4", "rev-vdW-DF2": [-0.04, 0.29, 9.8, 10.4, 10.7], "r²SCAN+rVV10": [-0.01, 0.32, 9.5, 10.1, 10.5], "optB88-vdW": [-0.05, 0.3, 9.7, 10.3, 10.7], "RPBE": [-0.3, 0.22, 10.6, 11.0, 11.2], "bonds_at_the_saddle": "Si–Cl 3.46 Å", "log10_prefactor": 12.9}, {"step": "SiCl* → Cl* + Si*", "times": "4", "rev-vdW-DF2": [-0.34, 0.39, 8.2, 8.9, 9.4], "r²SCAN+rVV10": [-0.35, 0.46, 7.4, 8.3, 8.9], "optB88-vdW": [-0.38, 0.4, 8.0, 8.7, 9.3], "RPBE": [-0.28, 0.49, 7.1, 8.0, 8.6], "bonds_at_the_saddle": "Si–Cl 2.31 Å", "log10_prefactor": 12.3}, {"step": "SiCl2* + Cl* → SiCl3*", "times": "3", "note": "Its lowest proposed path had no saddle. Any further barrier is the height of a pose on that path over the lowest one.", "rev-vdW-DF2": [0.65, 0.65, 5.7, 7.0, 7.9], "r²SCAN+rVV10": [0.69, 0.69, 5.3, 6.7, 7.5], "optB88-vdW": [0.64, 0.64, 5.9, 7.0, 7.8], "RPBE": [0.79, 0.79, 4.2, 5.8, 6.9], "log10_prefactor": 12.8}, {"step": "SiCl3* + H* → SiHCl3*", "times": "3", "rev-vdW-DF2": [0.98, 1.02, 2.0, 3.9, 5.2], "r²SCAN+rVV10": [1.07, 1.12, 1.0, 3.0, 4.5], "optB88-vdW": [0.94, 1.02, 2.0, 3.9, 5.2], "RPBE": [0.59, 0.74, 5.0, 6.4, 7.3], "bonds_at_the_saddle": "Si–H 1.56 Å", "log10_prefactor": 12.8}, {"step": "SiHCl3* → SiHCl3(g)", "times": "3", "rev-vdW-DF2": [0.49, 0.49, 11.1, 11.9, 12.4], "r²SCAN+rVV10": [0.55, 0.55, 10.5, 11.4, 11.9], "optB88-vdW": [0.58, 0.58, 10.2, 11.1, 11.7], "RPBE": [-0.23, 0.0, 13.0, 13.1, 13.1], "log10_prefactor": 16.2}, {"step": "1/2 Rh5Si3(s) + Si* → 5/2 RhSi(s)", "times": "24/11", "reaction_energy_eV": {"rev-vdW-DF2": -0.69, "r²SCAN+rVV10": -0.85, "optB88-vdW": -0.67, "RPBE": -0.67}}, {"step": "3 RhSi(s) + Si* → Rh3Si4(s)", "times": "20/11", "reaction_energy_eV": {"rev-vdW-DF2": 0.31, "r²SCAN+rVV10": 0.2, "optB88-vdW": 0.33, "RPBE": 0.3}}]}]}, "competing_reactions": {"fastest_steps_of_each_reactant_and_ligand": {"RhCl3*": [{"step": "RhCl3* → RhCl2* + Cl*, with no saddle by assumption", "values": "as above"}, {"step": "RhCl3* + SiH3* → RhCl2* + SiH3Cl*", "note": "In DFT further bonds parted beyond its top.", "rev-vdW-DF2": [0.27, 0.27, 10.7, 11.2, 11.7], "r²SCAN+rVV10": [0.36, 0.36, 9.7, 10.5, 11.0], "optB88-vdW": [0.3, 0.3, 10.3, 11.0, 11.4], "RPBE": [0.27, 0.27, 10.1, 10.6, 10.9], "bonds_at_the_saddle": "Rh–Cl 2.44 Å, Cl–Si 2.82 Å", "log10_prefactor": 13.6}, {"step": "RhCl3* + Si* → RhCl2* + SiCl*", "rev-vdW-DF2": [-0.52, 0.21, 10.5, 10.9, 11.2], "r²SCAN+rVV10": [-0.53, 0.28, 9.8, 10.3, 10.6], "optB88-vdW": [-0.44, 0.24, 10.1, 10.6, 10.9], "RPBE": [-0.53, 0.28, 9.8, 10.3, 10.6], "bonds_at_the_saddle": "Rh–Cl 2.43 Å, Cl–Si 2.49 Å", "log10_prefactor": 12.7}, {"step": "RhCl3* → RhCl3(g)", "rev-vdW-DF2": [4.79, 4.79, -32.0, -23.3, -17.2], "r²SCAN+rVV10": [4.97, 4.97, -33.8, -24.8, -18.5], "optB88-vdW": [4.83, 4.83, -32.4, -23.7, -17.5], "RPBE": [3.38, 3.38, -17.0, -10.9, -6.6], "log10_prefactor": 18.9}], "SiH4*": [{"step": "SiH4* → SiH3* + H*", "values": "as above"}, {"step": "SiH4* → SiH4(g)", "rev-vdW-DF2": [0.42, 0.42, 11.1, 11.7, 12.1], "r²SCAN+rVV10": [0.51, 0.51, 10.1, 10.9, 11.5], "optB88-vdW": [0.37, 0.37, 11.6, 12.2, 12.5], "RPBE": [-0.14, 0.0, 13.0, 13.1, 13.1], "log10_prefactor": 15.4}, {"step": "SiH4* + Cl* → SiH3* + HCl*", "rev-vdW-DF2": [0.3, -1.7, 1.0, 2.9], "r²SCAN+rVV10": [0.33, 1.61, -2.8, 0.1, 2.1], "optB88-vdW": [0.4, 1.53, -1.9, 0.8, 2.8], "RPBE": [0.38, 1.44, -1.0, 1.6, 3.4], "bonds_at_the_saddle": "Si–H 1.95 Å, H–Cl 1.61 Å", "log10_prefactor": 14.3}]}, "the_precursor_alone": {"about": "One dose and purge of the precursor on the clean face at 400 °C, in rev-vdW-DF2's simulation.", "gases_given_off_less_taken_up_per_nm2": {"Cl2(g)": 55000, "RhCl3(g)": -16000, "[RhCl3]2(g)": -10000, "SiCl4(g)": 6.7, "Cl(g)": 0.13}, "left_on_each_nm2": {"Cl*": 9.2, "SiCl3*": 0.24, "Rh*": 0.094}, "doubt": "For its gases to leave at 400 °C, the model's crowding has to weaken their binding: Cl2's by at least 2.2 eV. On a real face they may stay, or react in another way.", "one_of_its_routes": "RhCl3(g) → Rh(s) + 3/2 Cl2(g)", "steps": [{"step": "RhCl3(g) → RhCl3*", "rev-vdW-DF2": [-4.79, 0.0, 0.6, 2.3, 3.3], "r²SCAN+rVV10": [-4.97, 0.0, 0.4, 2.1, 3.2], "optB88-vdW": [-4.83, 0.0, 0.7, 2.3, 3.3], "RPBE": [-3.38, 0.0, 3.7, 3.7, 3.7]}, {"step": "RhCl3* → RhCl2* + Cl*, with no saddle by assumption", "values": "as above"}, {"step": "RhCl2* → RhCl* + Cl*", "values": "as above"}, {"step": "RhCl* → Rh* + Cl*", "values": "as above"}, {"step": "2 Cl* → Cl2(g)", "times": "3/2", "note": "No minimum was found for Cl2*, whose pieces stand for it.", "rev-vdW-DF2": [4.43, 4.43, -31.4, -23.3, -17.6], "r²SCAN+rVV10": [4.84, 4.84, -35.8, -26.9, -20.7], "optB88-vdW": [4.54, 4.54, -32.5, -24.2, -18.4], "RPBE": [4.0, 4.0, -26.8, -19.5, -14.4], "log10_prefactor": 15.7}, {"step": "Rh* → Rh(s)", "values": "as above"}]}, "by_thermodynamics": {"about": "Each reactant's most favourable overall reaction by itself or with the film, whatever its rate, among the calculated solids and this network's gases, by rev-vdW-DF2's free energy at 300 °C.", "RhCl3": {"reaction": "27/4 RhSi(s) + [RhCl3]2(g) → 7/4 Rh5Si3(s) + 3/2 SiCl4(g)", "electronic energy, and free energy at 200, 300 and 400 °C with each gas at 1 bar, in eV": {"rev-vdW-DF2": [-7.29, -7.53, -7.58, -7.62], "r²SCAN+rVV10": [-7.41, -7.65, -7.7, -7.74], "optB88-vdW": [-7.13, -7.37, -7.42, -7.46], "RPBE": [-6.87, -7.11, -7.16, -7.2]}, "agreement": "The functionals agree on the sign at 300 °C, where they differ by up to 0.54 eV, or 7% of its mean size."}, "SiH4": {"reaction": "3 RhSi(s) + SiH4(g) → Rh3Si4(s) + 2 H2(g)", "electronic energy, and free energy at 200, 300 and 400 °C with each gas at 1 bar, in eV": {"rev-vdW-DF2": [-0.26, -0.77, -0.87, -0.97], "r²SCAN+rVV10": [-0.26, -0.77, -0.87, -0.97], "optB88-vdW": [-0.15, -0.66, -0.75, -0.85], "RPBE": [-0.06, -0.58, -0.67, -0.77]}, "agreement": "The functionals agree on the sign at 300 °C, where they differ by up to 0.20 eV, or 25% of its mean size."}}, "decomposition_in_the_gas": {"method": "Single points in Gaussian bases in our DFT code, on PBE0-D3(BJ) structures, for the single steps that a search with the learned potential OrbMol-v2 found likeliest. Saddles have transition-state theory's rates, and bonds that break without one a ceiling, from rejoining at every collision. The rates are for 10 Pa of the vapour in 100 Pa of N2, and are forward ones alone, so less is lost where the products rejoin. Surfaces, chains and routes of several steps aren't counted, and can be far faster. Against 5 measured rates of silanes' and aluminium alkyls' eliminations at high pressure, the rates were off by a mean factor of 18.1 in ωB97M-V, 19.8 in PBE0-D3(BJ) and 86.0 in r²SCAN-D4. As free-energy barriers, in ωB97M-V, 8 differences between them of over 0.2 eV (0.68 on average) were 29% off, and 100% had the right sign. So ωB97M-V missed our pass mark (tenfold, with differences under 50% off and 85% right in sign). No transition metal's rate was checked, nor the slowing at low pressure. These rates aren't in the simulation.", "RhCl3": {"fastest_at_400_°C": "RhCl3 → RhCl2 + Cl", "doubts": ["These are the rates of the route through single RhCl3 alone, and neither the vapour's rate nor a ceiling on it: at 300 °C it's mostly oligomers, which may decompose far faster by themselves.", "Some of these results are doubtful; see the notes after them."], "log10 of the calculated channels' forward rate per second at 200, 300 and 400 °C": {"ωB97M-V": [-12.2, -7.0, -3.5], "PBE0-D3(BJ)": [-12.3, -7.2, -3.6], "r²SCAN-D4": [-15.4, -9.7, -5.8], "ωB97M(2)": [-15.4, -9.7, -5.7], "CCSD(T)": [-13.5, -8.1, -4.4]}, "notes_on_the_results": {"doubts": ["The splitting of Rh2Cl6 isn't counted as decomposition. In ωB97M-V, under 0.1% of the formula units in 10 Pa are single RhCl3 at 100 °C, and 17.1% at 400 °C. The total lacks their reactions with each other, and the oligomers' own channels.", "The fastest channel, RhCl3 → RhCl2 + Cl, needs a change of spin, so its real rate may be lower by many powers of ten."]}}, "SiH4": {"fastest_at_400_°C": "SiH4 → SiH2 + H2", "doubts": ["This molecule is one of the check's. At 837 °C and high pressure, ωB97M-V's rate for single molecules is 7.4 times too slow."], "log10 of the calculated channels' forward rate per second at 200, 300 and 400 °C": {"ωB97M-V": [-13.9, -9.4, -6.3], "PBE0-D3(BJ)": [-14.8, -10.2, -6.9], "r²SCAN-D4": [-15.2, -10.5, -7.2], "ωB97M(2)": [-14.9, -10.2, -7.0], "CCSD(T)": [-14.4, -9.8, -6.7]}}}}, "simulated_growth": {"about": "Simulated every 25 °C. Growth is the metal's atoms a nm² in the last cycle, and counts from 0.15. It's unlimited, as in chemical vapour deposition, if it's over 30 or if a dose of the precursor by itself still deposits over a quarter as much after 200 to 1,900 s of it, on the shared steps, which lack any traps or routes that this cycle's add. That deposit may then still be changing, by tenfold or more. What one reactant deposits otherwise is named at about that share, and etching is a net loss of the metal. Such rates assume an endless supply of gas. Self-limited growth needn't be saturated, since the cycle may clear the residues that stop a reactant by itself. A window is where growth is self-limited, the metal's share of the deposit is within 9 at.% of the film's, the precursor doesn't go on depositing with its residues, and no foreign solid is named. One is named only if it's favoured at the end of every dose (in unlimited growth, of the precursor's), among the elements and the incomplete set of compounds, nearly all binary, that were calculated. The face also has to hold over one atom a nm² of each of its foreign elements, even if only in whole ligands, so a solid may be favoured within a window too. Of several, the one that gains most for each of its atoms is named, though another may be more stable. Where the cycles swing, and no solid passes that test in all of them, one that passes it in over half of them is named. All four functionals put every checked deposition from a halide, a carbonyl or RuO4 too far uphill, by about half of its enthalpy's mean size, so a lack of growth, or etching, may be false even where they agree.", "doubt": "At 150 to 650 °C in rev-vdW-DF2; 175 to 650 °C in r²SCAN+rVV10; 100 to 650 °C in optB88-vdW; 50 °C in RPBE the deposit's ratio of Si to Rh is over an eighth off 1, so some or all of it is another silicide or the metal, though it counts as RhSi. Any metal from the precursor by itself grows at this compound face's rates, though it would soon cover the face, so such growth may be false. In rev-vdW-DF2, if it is as volatile as RhI3, RhCl3's dose is over 10,000 times its vapour pressure at 50 to 575 °C, so it would probably just condense there. The model doesn't let it, so any growth there may be false. In rev-vdW-DF2 at 150 °C more of the metal goes into Rh3Si4 than into RhSi. It counts as the film because the whole deposit is within 9 at.% of its composition. Growth counts as self-limited at 75 °C in RPBE, though it's unlimited at a lower temperature. Only thresholds tell the two apart, so it may still rise in step with the dose. At 50 °C in RPBE the cycles don't settle, but swing, and their mean is given. Such swings need the model's uniform layer, and may not be real. In rev-vdW-DF2 at 150 to 225 °C a dose converts or removes nearly all of the main solid in the one layer within reach, so with a deeper reach it might go on. Near or below the simulated amounts of Cl*, DFT's layers rebuild the face or react, so their saturation is unsure, and a real face may go on reacting. Whether rev-vdW-DF2 has a window rests on which adsorbates are assumed to crowd each other.", "rev-vdW-DF2": {"outcomes": {"50 to 100 °C": "self-limited growth, off the film's composition", "125 °C": "self-limited growth", "175 to 225 °C": "unlimited growth; a dose converts or removes nearly all of the main solid within reach, so the amounts may depend on that assumed depth", "250 to 650 °C": "unlimited growth"}, "°C": [100, 150, 200, 250, 300, 350, 400], "Rh in a cycle": [2.3, 4.6, 26, 220, 1700, 9400, 37000], "Si in a cycle": [1.0, 5.5, 34, 290, 2200, 12000, 49000], "Rh from the precursor alone": [0.013, 0.68, 16, 200, 1700, 9300, 37000]}, "r²SCAN+rVV10": {"outcomes": {"50 to 125 °C": "self-limited growth, off the film's composition", "175 to 250 °C": "self-limited growth; a dose converts or removes nearly all of the main solid within reach, so the amounts may depend on that assumed depth", "275 to 325 °C": "unlimited growth; a dose converts or removes nearly all of the main solid within reach, so the amounts may depend on that assumed depth", "350 to 650 °C": "unlimited growth"}, "°C": [100, 150, 200, 250, 300, 350, 400], "Rh in a cycle": [2.6, 3.2, 4.4, 12, 38, 220, 1200], "Si in a cycle": [0.22, 3.2, 5.8, 16, 51, 300, 1600], "Rh from the precursor alone": [0, 0, 0.097, 2.1, 26, 210, 1200]}, "optB88-vdW": {"outcomes": {"50 to 75 °C": "self-limited growth, off the film's composition", "100 to 175 °C": "self-limited growth; a dose converts or removes nearly all of the main solid within reach, so the amounts may depend on that assumed depth", "200 to 250 °C": "unlimited growth; a dose converts or removes nearly all of the main solid within reach, so the amounts may depend on that assumed depth", "275 to 650 °C": "unlimited growth"}, "°C": [100, 150, 200, 250, 300, 350, 400], "Rh in a cycle": [2.9, 5.9, 18, 89, 700, 4300, 18000], "Si in a cycle": [3.5, 7.9, 24, 120, 940, 5700, 25000], "Rh from the precursor alone": [0, 0.2, 5.3, 77, 690, 4300, 18000]}, "RPBE": {"outcomes": {"50 °C": "unlimited growth; a dose converts or removes nearly all of the main solid within reach, so the amounts may depend on that assumed depth", "100 °C": "unlimited growth", "125 °C": "unlimited growth; a dose converts or removes nearly all of the main solid within reach, so the amounts may depend on that assumed depth", "150 to 175 °C": "unlimited growth", "200 to 650 °C": "unlimited growth, off the film's composition"}, "°C": [100, 150, 200, 250, 300, 350, 400], "Rh in a cycle": [7.7, 93, 830, 3700, 10000, 19000, 28000], "Si in a cycle": [7.8, 93, 510, 890, 1400, 2200, 3200], "Rh from the precursor alone": [3.7, 89, 830, 3700, 10000, 19000, 28000], "where_the_layer_swings_from_cycle_to_cycle_so_that_the_last_ones'_mean_is_given": "50 and 175 °C"}, "rev-vdW-DF2, if every adsorbate crowds every other": {"50 to 125 °C": "no growth of RhSi", "150 to 325 °C": "unlimited growth, off the film's composition", "350 to 650 °C": "unlimited growth"}, "rev-vdW-DF2, if a metal atom can join or leave the film with one halogen, as at a kink": {"50 to 100 °C": "self-limited growth, off the film's composition", "125 °C": "unlimited growth", "150 to 175 °C": "unlimited growth; a dose converts or removes nearly all of the main solid within reach, so the amounts may depend on that assumed depth", "200 to 650 °C": "unlimited growth"}}, "one_simulated_cycle": {"about": "Cycle 9 of rev-vdW-DF2's simulation at 150 °C, on each nm². Only the largest amounts are given.", "doses": [{"dose": "RhCl3", "gases_given_off_less_taken_up": {"[RhCl3]2(g)": -2.3, "SiCl2(g)": 1.1, "SiCl4(g)": 0.94, "Cl2(g)": 0.69}, "left_after_its_purge": {"Cl*": 10, "SiCl3*": 3.3, "SiCl2*": 0.063}, "change_in_solids": {"Rh5Si3(s)": 2.0, "RhSi(s)": -1.5, "Rh3Si4(s)": -1.4, "Rh2Si(s)": 0.058}}, {"dose": "SiH4", "gases_given_off_less_taken_up": {"H2(g)": 19, "SiH4(g)": -9.8, "SiHCl3(g)": 2.0, "SiCl2(g)": 0.2, "HCl(g)": 0.039}, "left_after_its_purge": {"Cl*": 5.1, "SiCl2*": 4.2, "SiCl*": 0.27, "Si*": 0.12}, "change_in_solids": {"RhSi(s)": 3.3, "Rh3Si4(s)": 2.3, "Rh5Si3(s)": -2.0, "Rh2Si(s)": -0.058}}]}, "simulated_window_up_to_400_°C": {"rev-vdW-DF2": "125 to 150 °C", "r²SCAN+rVV10": "150 to 250 °C", "optB88-vdW": "100 to 175 °C", "RPBE": "75 °C", "agreement": "All have one, but no temperature is in all of them.", "rev-vdW-DF2, if every adsorbate crowds every other": "none", "rev-vdW-DF2, if a metal atom can join or leave the film with one halogen, as at a kink": "none", "self-limited growth, without the window's other conditions": {"rev-vdW-DF2": "50 to 150 °C", "r²SCAN+rVV10": "50 to 250 °C", "optB88-vdW": "50 to 175 °C", "RPBE": "75 °C"}}}